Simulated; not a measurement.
{"formula": "Cu2ZnSnS4", "space_group": "Pmn2_1", "property": "point defect", "of": {"defect": "Li on Zn's site"}, "method": {"name": "HSE06 supercell at one k-point, with the atoms held where r²SCAN left them after a search in PBEsol, and corrected for its size", "program": "VASP 6.6.1, with our DFT code for the band gap and the permittivities, and pydefect 0.10.1 for the correction", "known_error": "Only two deep acceptors' levels were checked, which were 0.06 and 0.13 eV deeper than measured."}, "notes": ["Only the nearest neighbours are listed, so longer bonds may be left out.", "A shallow level's depth isn't the hybrid's own, since the model takes its mass and permittivity from the study in r²SCAN.", "The remaining notes are on the crystal's structure and ground state.", "A real form can lie above another if it is made at high pressure or temperature. DFT can also misrank two forms, as r²SCAN puts rutile above anatase, and hcp Co above bcc.", "r²SCAN puts Cu's and Ag's filled d levels too high, so such a compound's gap is typically 0.6 to 1.1 eV too narrow, and can close."], "caution": "Some of these results are doubtful; see the notes after them.", "values": {"host_band_gap_eV": 1.22, "stable_charges": [0, -1], "transition_levels": [{"charges": "0/-1", "above_valence_band_eV": 0.07, "below_conduction_band_eV": 1.15, "kind": "shallow acceptor"}]}, "structure": {"cell": {"a": 7.607, "b": 6.615, "c": 6.304}, "sites": [["Cu", "4b", 0.2508, 0.1683, 0], ["Zn", "2a", 0, 0.3341, 0.4953], ["Sn", "2a", 0, 0.664, 0.9957], ["S", "2a", 0, 0.3177, 0.867], ["S", "2a", 0, 0.671, 0.383], ["S", "4b", 0.2432, 0.1554, 0.3628]], "relaxed_in": "r²SCAN", "starting_structure": "a calculated one from the Materials Project"}, "ground_state": {"method": "r²SCAN", "program": "our DFT code", "energy_above_hull_meV_per_atom": 10, "magnetic_order": "none"}, "notes_on_the_results": {"notes": ["Charges from +1 to −1 were calculated, in a supercell of 64 atoms whose images lie 11.9 Å apart. There, at one mean-value k-point, away from Γ, VASP relaxed six defect structures with PBEsol, and then, with r²SCAN, the best at each charge that the defect held. A relaxation stops, often at its first step in the second functional, once it is predicted to gain under 4 meV more in the first or 8 meV in the second, and that gain is counted. One that runs out of steps may have up to 50 meV left. The size correction (after Kumagai and Oba) uses a static permittivity of 9.9 to 11.2 by axis, from our DFT code's perturbation theory with r²SCAN. That functional gives this crystal a direct gap of only 0.39 eV, so the permittivity is a rough one, from a coarse k-mesh that avoids the points of high symmetry.", "VASP then ran HSE06 on two of the defect's structures and on the perfect cell, with the atoms held. Those are the states that were stable in r²SCAN or might become so, and the hybrid hasn't tested any other charge. The valence-band top is the perfect cell's highest level, moved by r²SCAN's step from its k-point to the true top, and the gap of 1.2 eV is HSE06's by our DFT code. These values leave out spin–orbit coupling, which hardly changes the ground state's gap.", "As the Fermi level rises through the gap, the defect's charge goes from 0 to −1. (0/−1) is shallow: no deeper state of its hole was found, and a hydrogen-like model with a calculated band mass of 0.57 free-electron masses binds it by roughly 0.07 eV. No positive state was found to be stable in the gap.", "Counting from the valence-band top, the study from r²SCAN's energies, in the same gap, has (0/−1) shallow, about 0.07 eV from the valence-band top by a hydrogen-like model.", "At a charge of −1, it has 4 S at 2.40 Å, where Zn had 4 S at 2.35 Å.", "In HSE06 some of the charge is in a band at a charge of 0, so that state is left out.", "These further numbers aren't settled. A state at a charge of 0 isn't counted, since some of the charge is in a band. If it is counted, then by HSE06's own states, at 0 and −1, (0/−1) lies 0.16 eV above the valence-band top. The energy of so spread a hole depends on the cell. At its one k-point, the perfect crystal's highest filled level lies 0.14 eV below the valence-band top, and the hole gains up to 0.10 eV by exchange with itself.", "The remaining notes are on the crystal's structure and ground state.", "Another structure of this formula, a measured one (COD 4328658) in space group I-4, lies 8 meV per atom below the crystal."]}, "run_times": {"this_property": ["Our DFT code, r²SCAN single point (16 atoms, 36 k-points): 27 s on 4 vCPUs (Intel Xeon).", "Our DFT code, HSE06 single point (16 atoms, 54 k-points): 2.9 min on 16 vCPUs (AMD EPYC).", "Our DFT code, r²SCAN single point with band energies (16 atoms, 64 k-points, bands at 4 k-points): 48 s on 4 vCPUs (Intel Xeon).", "Our DFT code, r²SCAN DFPT permittivity and Born charges with their ground state (16 atoms, 36 k-points): 5.3 min on 16 vCPUs (AMD EPYC).", "Our DFT code, r²SCAN DFPT Γ-point phonons with their ground state (16 atoms, 36 k-points): 75 min on 16 vCPUs (AMD EPYC).", "pydefect, finite-size charge corrections, 6 runs: 2 to 3 s each on 4 vCPUs (AMD EPYC), summing to 14 s.", "Its runs, timed or not, include those on the perfect crystal, and the semilocal search for the defect's structures."]}}